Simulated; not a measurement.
{"layers_of": "cod", "formula": "C8H12", "series": "Only the coverage changes.", "abbreviations": {"cod": "1,5-cyclooctadiene, C8H12"}, "face": "IrAl(110)", "about": "Part of a network of reactions for the thermal atomic layer deposition of IrAl on itself. The slab was cut from the crystal at rev-vdW-DF2's lattice (a = 3.006 Å), and is 6.5 Å thick, with its lowest 50% of atoms held and Al and Ir outermost. In rev-vdW-DF2 it had the lowest surface energy, by only 1 to 3%, of 8 endings of 5 low-index faces that aren't polar, each in its smallest cell, at chemical potentials midway between those of the film's equilibria with its two neighbouring solids. In rev-vdW-DF2's tests of this slab with Cl, CO and an adatom, a finer k-mesh than the energies' moved an energy of adsorption by up to 0.04 eV (2.2%), a wider cell (where the site was the same) by 0.02 eV (1.0%), and more held layers by 0.08 eV (4.1%), where the percentages are of those energies' mean size.", "method": "Plane-wave PAW DFT in our DFT code. rev-vdW-DF2 made the structures and vibrations, from starts that learned potentials proposed, and r²SCAN+rVV10, optB88-vdW and RPBE are single points on those structures. optB88-vdW is close kin to rev-vdW-DF2, so their agreement shows little. RPBE has no dispersion, so it binds large fragments too weakly, to the slab and to each other. A star marks what is adsorbed. Energies are electronic, with no zero-point energy unless they say so. PET-MAD ran with D3 dispersion. The slab is Al32Ir32, with its lowest 32 atoms held, in a cell of 1.02 nm² by 25 Å, with a dipole correction. Its k-mesh is 2×2 shifted for structures and 3×3 for energies, which are extrapolated from a Gaussian smearing of 0.2 eV. Each energy had a search for lower electronic states. rev-vdW-DF2's also tested for a magnet, and the other methods have spin only where it found one. Each layer is the lowest that was found with every copy whole and touching the slab, and with no atom of the slab over about 1.8 Å from its site. It has to repeat with the cell, so an order that doesn't fit is missed. Copies may not come within bonding distance, of about 1.25 single bonds, except by metal, Si or B atoms, or as bare P. Nothing here tests a layer against breaking up, or against a compound of the film. The cell holds only a few copies, and some counts can't pack evenly in it. So where the binding jumps, and by how much, depends on the cell as well as on the ligand. ", "known_errors": ["Against 9 binding energies of H, O and small molecules on Ru, Rh and Ir, derived from measurements, the mean absolute error was 0.33 eV (29% of the mean size) in rev-vdW-DF2, 0.49 (43%) in r²SCAN+rVV10, 0.33 (29%) in optB88-vdW and 0.29 (25%) in RPBE. In rev-vdW-DF2, all of them were too strong. RPBE's error is mostly that of NH₃ and two alkanes, which it binds too weakly or not at all. In rev-vdW-DF2, 7 differences between them of over 0.2 eV (0.61 on average) were 25% off, and 100% had the right sign. So rev-vdW-DF2 missed our pass mark (0.2 eV and 25%, with differences under 50% off and 85% right in sign). Trends between faces are barely tested. No measured case had a halogen, a precursor or a large ligand, or was on Mo or a compound.", "Against the 7 densest layers seen in vacuum on Ru and Rh, the mean absolute error was 0.10 of a layer (17% of the mean size) in rev-vdW-DF2, 0.14 (23%) in r²SCAN+rVV10, 0.10 (17%) in optB88-vdW and 0.08 (14%) in RPBE. Ours end where one more molecule binds by under 30 kT, partly at assumed temperatures, and Cl's and Br's were 56% and 31% too dense in rev-vdW-DF2, though slow sticking may limit the measured ones. Against 2 measured falls of binding with coverage on Ru, the mean absolute error was 0.18 eV (41% of the mean size) in rev-vdW-DF2, 0.15 (34%) in r²SCAN+rVV10, 0.18 (40%) in optB88-vdW and 0.07 (16%) in RPBE. So rev-vdW-DF2 met our pass mark (20% in the layers, and 0.2 eV and 50% in the falls). No measured case was of a large ligand, or on Mo or a compound.", "For 42 random fragments and faces, a search twice as long from another seed differed by 0.010 eV a copy on average over 216 counts (4% of their mean change with coverage), and 0.24 at worst, where no atom of the slab had moved by over 0.8 Å. Where one had, it was 0.037 eV a copy on average over 69 counts (11% of their mean change with coverage), and 0.23 at worst.", "In 54 random cases with no spin in the narrower cells, VASP's r²SCAN+rVV10 gave the changes in a copy's mean energy with coverage within 0.011 eV of this program's on average (2.4% of their mean size), and 0.05 eV at worst."], "search": "At each count the learned potential PET-MAD began 64 to 96 relaxations, of ordered and random arrangements and of changes to the lowest. Another learned potential also ranked the lowest, with short anneals. DFT relaxed up to 4 of each count, and a lower one may exist.", "reaction": "cod(g) → cod*", "how_to_read": "A further copy's energy is the mean for those added since the row before. Structures have z from the clean slab's highest atom, and leave out H. Distances between copies leave out H.", "clean_face_in_rev-vdW-DF2": {"sides_Å": [[10.41, 0.0], [-3.47, 9.82]], "repeats_of_its_smallest_cell": 8, "work_function_eV": 5.22, "highest_atoms_Å": "Al 6.94 6.14 -2.25; Al 1.74 6.14 -2.25; Al 5.21 3.68 -2.25; Al 8.68 1.23 -2.25; Al 0.00 3.68 -2.25; Al 3.47 1.23 -2.25; Al 3.47 8.59 -2.25; Al -1.74 8.59 -2.25; Ir 4.34 6.14 -2.33; Ir -0.87 6.14 -2.33; Ir 2.60 3.68 -2.33; Ir 6.08 1.23 -2.33; Ir 7.81 3.68 -2.33; Ir 0.87 1.23 -2.33; Ir 0.87 8.59 -2.33; Ir 6.08 8.59 -2.33; Al 5.21 7.36 0.00; Al 0.00 7.36 0.00; Al 3.47 4.91 0.00; Al 6.94 2.45 0.00; Al -1.73 4.91 0.00; Al 1.74 2.45 0.00; Al 5.21 0.00 0.00; Al 0.00 0.00 0.00; Ir 6.08 4.91 -0.25; Ir 0.87 4.91 -0.25; Ir 4.34 2.45 -0.24; Ir 7.81 0.00 -0.24; Ir -0.87 2.45 -0.24; Ir 2.60 0.00 -0.24; Ir 2.60 7.36 -0.25; Ir -2.60 7.36 -0.25"}, "layers": [{"copies": 1, "per_nm²": 1.0, "each_further_copy_eV": {"rev-vdW-DF2": -1.85, "r²SCAN+rVV10": -2.23, "optB88-vdW": -1.66, "RPBE": -0.12, "range": "2.11 eV, 144% of their mean size (0.57 eV without RPBE)", "signs": "agree"}, "in_rev-vdW-DF2": {"copies_by_their_bonds": {"C to 1 Ir (×4)": 1}, "bonds_to_the_slab_Å": {"C–Ir": "2.22 to 2.23"}, "mean_bader_charge_e": -0.4, "work_function_eV": 4.0, "largest_move_of_a_slab_atom_Å": 0.24, "structure_Å": "C 5.29 5.27 2.04; C 6.43 4.41 2.14; C 7.62 4.70 3.04; C 8.78 5.65 2.69; C 8.61 7.01 2.03; C 7.47 7.87 2.14; C 6.29 7.57 3.05; C 5.12 6.63 2.69"}}, {"copies": 2, "per_nm²": 2.0, "each_further_copy_eV": {"rev-vdW-DF2": -1.16, "r²SCAN+rVV10": -1.29, "optB88-vdW": -1.34, "RPBE": -0.1, "range": "1.24 eV, 128% of their mean size (0.18 eV without RPBE)", "signs": "agree"}, "mean_of_all_copies_eV": {"rev-vdW-DF2": -1.51, "r²SCAN+rVV10": -1.76, "optB88-vdW": -1.5, "RPBE": -0.11}, "in_rev-vdW-DF2": {"copies_by_their_bonds": {"C to 1 Ir (×2)": 2}, "bonds_to_the_slab_Å": {"C–Ir": "2.21 to 2.22"}, "to_the_nearest_other_copy_Å": "3.93", "mean_bader_charge_e": -0.23, "work_function_eV": 4.07, "largest_move_of_a_slab_atom_Å": 0.23, "structure_Å": "C -0.19 8.95 4.92; C -1.53 8.87 4.91; C -2.49 9.88 4.34; C -2.69 9.78 2.80; C -1.43 10.23 2.09; C -0.29 9.35 2.08; C 0.97 9.78 2.81; C 0.62 10.06 4.31; C 1.51 3.97 4.92; C 0.16 3.98 4.90; C -0.72 5.06 4.34; C -0.94 4.99 2.81; C 0.35 5.36 2.09; C 1.42 4.40 2.07; C 2.71 4.73 2.81; C 2.39 5.03 4.30"}}, {"copies": 3, "per_nm²": 2.9, "each_further_copy_eV": {"rev-vdW-DF2": -0.99, "r²SCAN+rVV10": -1.2, "optB88-vdW": -1.09, "RPBE": 1.23, "range": "2.43 eV, 216% of their mean size (0.21 eV without RPBE)", "signs": "differ, but only by RPBE's"}, "mean_of_all_copies_eV": {"rev-vdW-DF2": -1.34, "r²SCAN+rVV10": -1.58, "optB88-vdW": -1.37, "RPBE": 0.33}, "in_rev-vdW-DF2": {"copies_by_their_bonds": {"C to 1 Ir (×2)": 3}, "bonds_to_the_slab_Å": {"C–Ir": "2.20 to 2.22"}, "to_the_nearest_other_copy_Å": "3.55 to 3.61", "mean_bader_charge_e": -0.24, "work_function_eV": 3.82, "largest_move_of_a_slab_atom_Å": 0.32, "structure_Å": "C 4.65 8.65 4.99; C 5.39 9.77 5.03; C 5.02 11.12 4.46; C 5.24 11.29 2.93; C 4.22 10.45 2.19; C 4.46 9.03 2.14; C 3.42 8.14 2.81; C 3.31 8.52 4.31; C -0.04 9.75 5.01; C -0.47 11.02 4.94; C -1.72 11.50 4.25; C -1.59 11.64 2.71; C -1.52 10.28 2.06; C -0.28 9.56 2.12; C -0.27 8.27 2.92; C -0.70 8.56 4.39; C 6.96 4.46 4.96; C 5.69 4.02 4.97; C 4.50 4.69 4.34; C 4.36 4.47 2.81; C 5.46 5.21 2.08; C 6.77 4.63 2.08; C 7.85 5.43 2.77; C 7.46 5.69 4.25"}}, {"copies": 4, "per_nm²": 3.9, "each_further_copy_eV": {"rev-vdW-DF2": 1.09, "r²SCAN+rVV10": 0.83, "optB88-vdW": 1.0, "RPBE": 4.48, "range": "3.65 eV, 197% of their mean size (0.26 eV without RPBE)", "signs": "agree"}, "mean_of_all_copies_eV": {"rev-vdW-DF2": -0.73, "r²SCAN+rVV10": -0.98, "optB88-vdW": -0.77, "RPBE": 1.37}, "in_rev-vdW-DF2": {"copies_by_their_bonds": {"C to 1 Ir (×2)": 4}, "bonds_to_the_slab_Å": {"C–Ir": "2.17 to 2.24"}, "to_the_nearest_other_copy_Å": "3.20 to 3.22", "mean_bader_charge_e": -0.24, "work_function_eV": 3.53, "largest_move_of_a_slab_atom_Å": 0.38, "structure_Å": "C 0.80 4.23 5.28; C 1.18 5.51 5.30; C 0.69 6.66 4.46; C 1.16 6.76 2.98; C 0.46 5.68 2.17; C 0.91 4.33 2.26; C 0.06 3.27 2.93; C -0.27 3.62 4.41; C -0.57 10.25 5.27; C -1.32 9.14 5.25; C -2.51 8.91 4.36; C -2.17 8.45 2.91; C -1.79 9.67 2.12; C -0.47 10.18 2.28; C -0.35 11.52 2.97; C -0.85 11.47 4.44; C 6.46 4.61 5.02; C 5.14 4.39 4.94; C 4.15 5.14 4.09; C 4.12 4.90 2.56; C 5.37 5.34 1.89; C 6.51 4.48 2.01; C 7.64 5.10 2.77; C 7.20 5.60 4.17; C 3.93 11.03 4.95; C 4.73 9.98 5.10; C 4.43 8.65 4.49; C 4.78 8.48 2.97; C 5.03 9.73 2.16; C 3.98 10.69 2.03; C 2.69 10.43 2.73; C 2.65 11.03 4.16"}}], "denser_layers": "With 5 copies PET-MAD's relaxations left no such layer: two copies came within bonding distance (34 starts); a copy rose out of contact with the slab (30 starts). DFT didn't try that count. Beyond 3 in the cell further copies are unbound against cod(g) in every method, so those rows are forced packings. A real layer may saturate well before that.", "whether_the_methods_agree_on_further_copies": {"margin_eV": 0.05, "on_each_member's_sign": {"agree": 3, "disagree": 1}, "on_each_pair's_order": {"agree": 5, "disagree": 0, "too_close_to_tell": 1}}, "run_times": ["a search for a fragment's layers with the learned potential PET-MAD (164 atoms): 3,530 s on 16 vCPUs (AMD EPYC).", "anneals by molecular dynamics, and relaxations with a learned potential, and not DFT, 4 runs (84 to 144 atoms): 49 to 116 s each on one shared H100.", "relaxations with a learned potential, and not DFT, 4 runs (84 to 144 atoms): 1 to 2 s each on one shared H100.", "rev-vdW-DF2 relaxation of a slab in our DFT code, 16 runs (64 to 144 atoms): 18 to 469 s each on 16 vCPUs (AMD EPYC, Intel Xeon).", "rev-vdW-DF2 single point on a slab in our DFT code, with a search for lower electronic states, 6 runs (64 to 144 atoms): 13 to 360 s each on 16 vCPUs (AMD EPYC, Intel Xeon).", "r²SCAN+rVV10 single point on a slab in our DFT code, with a search for lower electronic states, 5 runs (64 to 144 atoms): 79 to 140 s each on 16 vCPUs (AMD EPYC, Intel Xeon).", "optB88-vdW single point on a slab in our DFT code, with a search for lower electronic states, 5 runs (64 to 144 atoms): 30 to 65 s each on 16 vCPUs (AMD EPYC, Intel Xeon).", "RPBE single point on a slab in our DFT code, with a search for lower electronic states, 5 runs (64 to 144 atoms): 19 to 122 s each on 16 vCPUs (AMD EPYC, Intel Xeon)."]}